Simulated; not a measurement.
{"formula": "RbRa2BiO5", "space_group": "Immm", "property": "spin–orbit splittings at the band edges", "method": {"name": "r²SCAN with spin–orbit coupling", "program": "dft", "known_error": "In our tests on 11 semiconductors with no atom heavier than tellurium, r²SCAN's split-off energies were typically 5% under the measured ones (in Carrier and Wei, arXiv:cond-mat/0403409), while its gaps are usually too narrow, and its spin splittings have had only one test against measurement (Sakano et al., arXiv:1205.3005)."}, "notes": ["The bands, and so the gap, were made self-consistent with spin–orbit coupling, with no atom moved.", "The crystal has an inversion, which with time reversal keeps every level twofold, so no band's spins are split.", "Coordinates of k are in the reciprocal axes of the conventional cell.", "The remaining notes are on the crystal's structure and ground state.", "Nearly all the compounds of Ra from which the hull is built are copies of like elements' compounds, so a missing competing phase is likelier than usual.", "The gap in r²SCAN is typically 20 to 30% too narrow, by our tests."], "values": {"r²SCAN_gap_without_the_coupling_eV": 1.77, "r²SCAN_gap_with_the_coupling_eV": 1.77, "valence_top_at": "zone-boundary point k = (0.5, 0, 0.5)", "conduction_bottom_at": "Γ", "valence_spin_splitting_meV": 0, "valence_spin_splitting_coefficient_α_eV_Å": 0, "conduction_spin_splitting_meV": 0, "conduction_spin_splitting_coefficient_α_eV_Å": 0}, "structure": {"cell": {"a": 4.338, "b": 6.681, "c": 12.476}, "sites": [["Rb", "2a", 0, 0, 0], ["Ra", "4j", 0.5, 0, 0.2758], ["Bi", "2c", 0.5, 0.5, 0], ["O", "2d", 0.5, 0, 0.5], ["O", "8l", 0, 0.2147, 0.375]], "relaxed_in": "r²SCAN", "starting_structure": "a guess, made by putting other elements into another crystal's structure, with its cell estimated from like compounds, by learned potentials and a fit to DFT's volumes"}, "ground_state": {"method": "r²SCAN", "program": "dft", "energy_above_hull_meV_per_atom": 0, "magnetic_order": "none"}, "notes_on_the_results": {"notes": ["Without the coupling, neither edge is a threefold level that lies clear of the other bands, so no split-off energy is given."]}, "run_times": {"this_property": ["r²SCAN+SOC single point with band energies (9 atoms, 48 k-points, with a search for the band edges over many further k-points): 54 s on 16 vCPUs (AMD EPYC)."]}}